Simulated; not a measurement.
{"formula": "ScGe2", "space_group": "Cmcm", "property": "surface energy and work function", "of": {"face": "(0 2 1)", "termination": "Ge, with Ge at 0.39 Å and Sc at 1.07 Å beneath it as cut"}, "method": {"name": "r²SCAN on a slab", "program": "dft", "known_error": "In our r²SCAN tests, work functions were 0.2 eV too low on average and up to 0.7 (37 faces of 16 crystals), and five elements' mean surface energies within 21% of measurement; compounds' are untested."}, "notes": ["The surface stress is rough: in our test on one face of a metal, it went from 0.8 to 1.9 N/m with the mesh and the thickness.", "The cut breaks 18.4 Sc–Ge (2.80 to 2.94 Å), 9.2 Ge–Ge (2.53 to 2.70 Å) and 3.1 Sc–Sc (3.64 Å) bonds per nm², for the two new faces together.", "The slab is bare and stoichiometric. A learned potential (PET-OMat) chose its cut and starting positions, from which r²SCAN relaxed it. A reconstruction may have been missed, and no other thickness was tried."], "values": {"surface_energy_J_per_m2": 1.14, "work_function_eV": 4.7, "tensile_surface_stress_averaged_over_directions_N_per_m": 1.5, "outer_atoms_move_out_from_slab_middle_A": {"Ge": 0.01}}, "structure": {"cell": {"a": 3.862, "b": 15.096, "c": 3.786}, "sites": [["Sc", "4c", 0, 0.103, 0.25], ["Ge", "4c", 0, 0.4444, 0.25], ["Ge", "4c", 0, 0.7482, 0.25]], "relaxed_in": "r²SCAN", "starting_structure": "a calculated one from the Materials Project", "slab": {"atoms": 30, "thickness_A": 16.9, "surface_cell": {"a": 3.86, "b": 8.66, "gamma": 77.1}}}, "ground_state": {"method": "r²SCAN", "program": "dft", "energy_above_hull_meV_per_atom": 21, "magnetic_order": "none"}, "notes_on_the_results": {"notes": ["The remaining notes are on the crystal's structure and ground state.", "An estimate puts this formula's other structure higher. It rests on a stored DFT result in the DFT code's r²SCAN."]}, "run_times": {"this_property": ["The learned potential PET-OMat, first guess at the structure, which DFT may not use (6 atoms): 8 s on 4 vCPUs (Intel Xeon).", "The learned potential PET-OMat, screening and relaxations of candidate slabs, 4 runs (at most 112 atoms): from 29 s (1 face) to 2.1 min (13 faces) on 16 vCPUs, summing to 3.8 min.", "r²SCAN relaxation in a fixed cell, 5 runs (cell with vacuum): from 68 s (12 atoms, 100 k-points, 5 steps) to 12 min (48 atoms, 30 k-points, 6 steps) on 16 vCPUs (AMD EPYC), summing to 20 min.", "r²SCAN single point, 9 runs: from 10 s (6 atoms, 1,890 k-points) to 3.0 min (48 atoms, 56 k-points, cell with vacuum) on 16 vCPUs, summing to 8.0 min.", "r²SCAN single point (6 atoms, 1,764 k-points): 66 s on 4 vCPUs (AMD EPYC).", "Together these used 8.5 vCPU-hours.", "These runs were for 5 cuts of its faces together."]}}